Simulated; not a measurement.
{"formula": "Mg2Au4Ga", "space_group": "C2/m", "property": "relaxed structure and formation energy", "method": {"name": "r²SCAN", "program": "dft", "known_error": "On alloys and other crystals with few anions or none in our tests, it missed measured formation enthalpies by 0.05 eV per atom and volumes by 1.5% on average. Its competing phases and elements may have used any of our builds. Put on one zero, their energies agreed within 0.13 meV per atom in nine of ten, but about one magnetic run in fifty ended in another state."}, "notes": ["A learned potential took the relaxation's first steps, and DFT finished it. No distortion of lower symmetry was looked for, except any that an order of spins or orbitals brings, so the crystal may be unstable against one.", "The values with spin–orbit coupling rest on a further run, with no atom moved. All the others leave it out.", "The hull is built from a list of measured and predicted phases of these elements, in the same method. Most of those were relaxed by a learned potential and then loosely by DFT, which in a few left the potential's cell as it was.", "In our tests the cohesive energies of 22 transition metals missed by 0.4 eV per atom on average, and a compound carries its elements' errors in proportion.", "The states at the Fermi level are averaged over about 0.1 eV.", "A label such as Au1 counts that element's sites, in the structure's order.", "The formation energy is relative to hcp Mg, fcc Au and α-Ga.", "Our list of phases has no other structure of this formula, so none was compared."], "values": {"formation_energy_eV_per_atom": -0.344, "energy_above_hull_meV_per_atom": 111, "cohesive_energy_eV_per_atom": 3.19, "band_gap_eV": 0.0, "states_at_fermi_level_per_eV_per_atom": 0.28, "unenhanced_sommerfeld_coefficient_mJ_per_K2_per_mol_of_atoms": 0.66, "density_g_per_cm3": 11.5, "volume_Å3_per_atom": 18.69, "magnetic_order": "none", "formation_energy_with_spin_orbit_eV_per_atom": -0.348, "band_gap_with_spin_orbit_eV": 0.0, "states_at_fermi_level_with_spin_orbit_per_eV_per_atom": 0.29, "dimensions_of_bonding": 3, "is_polar": false, "nearest_neighbours_Å": {"Au–Ga": 2.59, "Mg–Au": 2.67}, "neighbours": {"Mg": "8 Au at 2.67 to 2.96 Å and 1 Ga at 3.21 Å", "Au1": "1 Ga at 2.59 Å, 4 Mg (2 at 2.67, 1 at 2.71 and 1 at 2.80 Å) and 4 Au (1 at 2.71, 1 at 2.96 and 2 at 3.21 Å)", "Au2": "3 Ga at 2.78 Å, 4 Mg (3 at 2.88 and 1 at 2.96 Å) and 6 Au at 2.96 to 3.25 Å", "Ga": "8 Au (2 at 2.59 and 6 at 2.78 Å) and 2 Mg at 3.21 Å"}, "shortest_distances_of_other_pairs_Å": {"Mg–Mg": 3.92}, "lowest_mixture_of_other_formulas": [{"formula": "MgAu2Ga", "space_group": "P6_3/mmc", "share_of_atoms": 0.571, "formation_energy_eV_per_atom": -0.438, "structure_is_from": "the Materials Project"}, {"formula": "Mg2Au3", "space_group": "I4/mmm", "share_of_atoms": 0.238, "formation_energy_eV_per_atom": -0.533, "structure_is_from": "Alexandria"}, {"formula": "MgAu3", "space_group": "Cmcm", "share_of_atoms": 0.191, "formation_energy_eV_per_atom": -0.408, "structure_is_from": "the Materials Project"}], "energy_above_that_mixture_meV_per_atom": 111}, "structure": {"cell": {"a": 7.719, "b": 4.659, "c": 7.389, "beta": 100}, "sites": [["Mg", "4i", 0.2709, 0, 0.7164], ["Au", "4i", 0.0854, 0, 0.3547], ["Au", "4i", 0.3616, 0, 0.1222], ["Ga", "2a", 0, 0, 0]], "relaxed_in": "r²SCAN", "before_relaxation": {"source": "a calculated one from the Alexandria database", "space_group": "C2/m", "cell": {"a": 7.854, "b": 4.683, "c": 7.516, "beta": 102.57}, "sites": [["Mg", "4i", 0.2702, 0, 0.7247], ["Au", "4i", 0.0886, 0, 0.3594], ["Au", "4i", 0.3618, 0, 0.1262], ["Ga", "2a", 0, 0, 0]]}}, "notes_on_the_results": {"notes": ["No lower state came from starting with parallel spins."]}, "run_times": {"relaxation_and_ground_state": ["The learned potential PET-MAD, first guess at the structure, which DFT may not use (7 atoms): 14 s on 4 vCPUs (AMD EPYC).", "r²SCAN single point, 5 runs (7 atoms): from 11 s (64 k-points, spin-polarised) to 31 s (675 k-points) on 4 vCPUs (Intel Xeon), summing to 97 s.", "r²SCAN relaxation, 2 runs (7 atoms): 20 s (288 k-points, 9 steps) and 30 s (675 k-points, 6 steps) on 16 vCPUs (Intel Xeon).", "r²SCAN single point with band energies (7 atoms, 384 k-points, bands at 465 k-points): 16 s on 16 vCPUs (Intel Xeon).", "r²SCAN single point with density of states (7 atoms, 147 k-points, 1,176-point k-mesh for the density of states): 9 s on 16 vCPUs (Intel Xeon).", "r²SCAN+SOC single point with density of states (7 atoms, 147 k-points, 1,176-point k-mesh for the density of states): 37 s on 16 vCPUs (Intel Xeon).", "Together these used 37 vCPU-minutes."]}}